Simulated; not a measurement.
{"formula": "CeNi2Al3", "space_group": "P6/mmm", "property": "relaxed structure and formation energy", "method": {"name": "r²SCAN", "program": "dft", "known_error": "On alloys and other crystals with few anions or none in our tests, it missed measured formation enthalpies by 0.05 eV per atom and volumes by 1.5% on average."}, "notes": ["A learned potential took the relaxation's first steps, and DFT finished it. No distortion of lower symmetry was looked for, except any that an order of spins or orbitals brings, so the crystal may be unstable against one.", "The hull is built from a list of measured and predicted phases of these elements, in the same method. Most of those were relaxed by a learned potential and then loosely by DFT, which in a few left the potential's cell as it was.", "In our tests the cohesive energies of 22 transition metals missed by 0.4 eV per atom on average, and a compound carries its elements' errors in proportion.", "The states at the Fermi level are averaged over about 0.1 eV.", "The formation energy is relative to fcc Ce, ferromagnetic fcc Ni and fcc Al.", "The relaxed crystal is itself among the listed phases, one from the Materials Project.", "r²SCAN leaves the 4f electron of trivalent Ce at the Fermi level, which can make an insulator a metal. A partly filled 4f shell has several states in r²SCAN, and a calculation can end in one that is up to 0.1 eV per atom above the lowest.", "r²SCAN can give a metal moments that are too large, or that the real one lacks, and can choose the wrong order.", "The moment on Ce is the spin alone, without the orbital moment, which opposes the spin and is usually larger."], "structure": {"cell": {"a": 5.267, "c": 4.023}, "sites": [["Ce", "1a", 0, 0, 0], ["Ni", "2c", "1/3", "2/3", 0], ["Al", "3g", 0.5, 0, 0.5]], "relaxed_in": "r²SCAN", "before_relaxation": {"source": "a calculated one from the Materials Project", "space_group": "P6/mmm", "cell": {"a": 5.25, "c": 4.016}, "sites": [["Ce", "1a", 0, 0, 0], ["Ni", "2c", "1/3", "2/3", 0], ["Al", "3g", 0.5, 0, 0.5]]}}, "values": {"formation_energy_eV_per_atom": -0.614, "energy_above_hull_meV_per_atom": 13, "cohesive_energy_eV_per_atom": 4.62, "band_gap_eV": 0.0, "states_at_fermi_level_per_eV_per_atom": 0.66, "unenhanced_sommerfeld_coefficient_mJ_per_K2_per_mol_of_atoms": 1.55, "density_g_per_cm3": 5.82, "volume_Å3_per_atom": 16.11, "magnetic_order": "antiferromagnetic", "kind_of_order_is_decided_in_this_method": true, "net_moment_μB_per_formula_unit": 0.0, "dimensions_of_bonding": 3, "is_polar": false, "nearest_neighbours_Å": {"Ni–Al": 2.52, "Ce–Ni": 3.04}, "neighbours": {"Ce": "6 Ni at 3.04 Å and 12 Al at 3.31 Å", "Ni": "6 Al at 2.52 Å, 3 Ce at 3.04 Å and 3 Ni at 3.04 Å", "Al": "4 Ni at 2.52 Å, 4 Al at 2.63 Å and 4 Ce at 3.31 Å [icosahedron]"}, "lowest_mixture_of_other_formulas": [{"formula": "CeNiAl2", "space_group": "Cmcm", "share_of_atoms": 0.667, "formation_energy_eV_per_atom": -0.577, "structure_is_from": "the Materials Project"}, {"formula": "NiAl", "space_group": "Pm-3m", "share_of_atoms": 0.333, "formation_energy_eV_per_atom": -0.676, "structure_is_from": "the Materials Project"}], "energy_above_that_mixture_meV_per_atom": -4}, "measured": ["Measured: band gap 0 eV (metallic, no gap)."], "notes_on_the_results": {"notes": ["The crystal lies 13 meV per atom above another structure of this formula, one built by analogy with a form of LaNi₂Al₃, in space group Cmcm. That structure has a formation energy of −0.627 eV per atom and 16.5 Å³ per atom, and is listed with 12 atoms in its primitive cell. On its own mesh of k-points, that structure's gap is zero in r²SCAN."]}, "run_times": {"relaxation_and_ground_state": ["r²SCAN single point, 6 runs: from 6 s (6 atoms, 640 k-points, light settings) to 42 s (6 atoms, 1,200 k-points, spin-polarised) on 4 vCPUs (AMD EPYC), summing to 2.6 min.", "r²SCAN single point, 3 runs (12 atoms, spin-polarised): from 36 s (320 k-points, light settings) to 87 s (384 k-points, light settings) on 16 vCPUs (AMD EPYC), summing to 3.5 min.", "r²SCAN relaxation (6 atoms, 441 k-points, spin-polarised, 3 steps): 35 s on 4 vCPUs (AMD EPYC).", "r²SCAN relaxation, 2 runs (spin-polarised, 4 steps): 45 s (6 atoms, 1,200 k-points) and 78 s (12 atoms, 600 k-points) on 16 vCPUs.", "r²SCAN single point with band energies (12 atoms, 600 k-points, bands at 225 k-points, spin-polarised): 61 s on 16 vCPUs (AMD EPYC).", "Together these used 1.9 vCPU-hours."]}}